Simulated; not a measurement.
{"formula": "Na2Sn(PO4)2", "space_group": "P-3", "property": "electric field gradients and quadrupole couplings", "method": {"name": "r²SCAN", "program": "dft", "known_error": "In our tests on 74 crystals, 83 quadrupole couplings of various elements lay typically 10% from the measured ones, and within 25% four times in five, though small ones can be far off."}, "notes": ["The gradients are for atoms at rest. Vzz is the tensor's principal value of largest size. A coupling is the size of eQVzz/h, for the isotope's tabulated quadrupole moment Q (Stone, IAEA, INDC(NDS)-0833, 2021). A site's number counts its element's sites in the structure's order.", "Spin–orbit coupling is left out, which can move the gradients at and beside Sn. In our tests it moved some heavy elements' by next to nothing, and Bi's in Bi₂Se₃ by over half.", "The remaining notes are on the crystal's structure and ground state.", "The gap in r²SCAN is typically 20 to 30% too narrow, by our tests."], "structure": {"cell": {"a": 4.872, "c": 8.428}, "sites": [["Na", "2d", "1/3", "2/3", 0.3518], ["Sn", "1a", 0, 0, 0], ["P", "2d", "1/3", "2/3", 0.7934], ["O", "2d", "1/3", "2/3", 0.6151], ["O", "6g", 0.0446, 0.3567, 0.855]], "relaxed_in": "r²SCAN", "starting_structure": "a guess, made by putting other elements into another crystal's structure, and relaxing or resizing it with learned potentials"}, "values": {"sites": {"Na": {"Vzz_1e21_V_per_m2": -1.84, "asymmetry": 0.0, "Vzz_axis": "along c (towards a neighbouring O)", "isotope": "23Na", "quadrupole_coupling_size_MHz": 4.62, "highest_NQR_line_MHz": 2.31}, "Sn": {"Vzz_1e21_V_per_m2": -1.77, "asymmetry": 0.0}, "P": {"Vzz_1e21_V_per_m2": -3.15, "asymmetry": 0.0}, "O1": {"Vzz_1e21_V_per_m2": 7.43, "asymmetry": 0.0, "isotope": "17O", "quadrupole_coupling_size_MHz": 4.6, "highest_NQR_line_MHz": 1.38}, "O2": {"Vzz_1e21_V_per_m2": 10.8, "asymmetry": 0.51, "isotope": "17O", "quadrupole_coupling_size_MHz": 6.71, "highest_NQR_line_MHz": 1.92}}}, "ground_state": {"method": "r²SCAN", "program": "dft", "energy_above_hull_meV_per_atom": 0, "magnetic_order": "none"}, "run_times": {"this_property": ["r²SCAN single point with electric field gradients (13 atoms, 288 k-points): 24 s on 4 vCPUs (Intel Xeon)."]}}